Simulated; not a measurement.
{"formula": "YPdBC", "space_group": "P4/nmm", "property": "Bader charges", "method": {"name": "r²SCAN, with Bader's analysis of the density", "program": "our DFT code", "known_error": "In our tests on over 100 crystals, our DFT code's and VASP's mean charges of an element differed by 0.01 e in the median, and by about 0.3 e at most, in perchlorates, where our DFT code's match a calculation with all the electrons."}, "notes": ["A Bader charge is not an oxidation state: in a salt it's usually smaller, and in an alloy it also counts how the atoms share the space.", "Our own script averages the atoms' charges, and gives any maximum of the density on a bond between two like atoms of a non-metal or metalloid to those atoms.", "Electrons between the atoms, as in an electride, count as an atom's unless the density has a maximum there."], "values": {"mean_charges_e": {"Y": 1.92, "Pd": -0.4, "B": 0.82, "C": -2.34}, "mean_basin_volumes_Å3": {"Y": 13.9, "Pd": 16.4, "B": 5.8, "C": 18.1}}, "structure": {"origin_choice": 2, "cell": {"a": 3.74, "c": 7.767}, "sites": [["Y", "2c", 0.25, 0.25, 0.3409], ["Pd", "2a", 0.75, 0.25, 0], ["B", "2c", 0.25, 0.25, 0.8384], ["C", "2c", 0.25, 0.25, 0.6493]], "relaxed_in": "r²SCAN", "starting_structure": "a calculated one from the Alexandria database"}, "ground_state": {"method": "r²SCAN", "program": "our DFT code", "energy_above_hull_meV_per_atom": 52, "magnetic_order": "none"}, "run_times": {"this_property": ["Our DFT code, r²SCAN single point with Bader charges (8 atoms, 784 k-points): 21 s on 4 vCPUs (AMD EPYC)."]}}